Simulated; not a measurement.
{"formula": "Zr5Ru6Al", "space_group": "Immm", "property": "relaxed structure and formation energy", "method": {"name": "r²SCAN", "program": "dft", "known_error": "On alloys and other crystals with few anions or none in our tests, it missed measured formation enthalpies by 0.05 eV per atom and volumes by 1.5% on average. Its competing phases and elements may have used any of our builds. Put on one zero, their energies agreed within 0.13 meV per atom in nine of ten, but about one magnetic run in fifty ended in another state."}, "notes": ["A learned potential took the relaxation's first steps, and DFT finished it. No distortion of lower symmetry was looked for, except any that an order of spins or orbitals brings, so the crystal may be unstable against one.", "The hull is built from a list of measured and predicted phases of these elements, in the same method. Most of those were relaxed by a learned potential and then loosely by DFT, which in a few left the potential's cell as it was.", "In our tests the cohesive energies of 22 transition metals missed by 0.4 eV per atom on average, and a compound carries its elements' errors in proportion.", "The states at the Fermi level are averaged over about 0.1 eV.", "A label such as Zr1 counts that element's sites, in the structure's order.", "The formation energy is relative to ω-Zr (lower in r²SCAN than its usual form), hcp Ru and fcc Al.", "Our list of phases has no other structure of this formula, so none was compared."], "values": {"formation_energy_eV_per_atom": -0.742, "energy_above_hull_meV_per_atom": 0, "cohesive_energy_eV_per_atom": 6.56, "band_gap_eV": 0.0, "states_at_fermi_level_per_eV_per_atom": 0.21, "unenhanced_sommerfeld_coefficient_mJ_per_K2_per_mol_of_atoms": 0.5, "density_g_per_cm3": 9.03, "volume_Å3_per_atom": 16.69, "magnetic_order": "none", "dimensions_of_bonding": 3, "is_polar": false, "nearest_neighbours_Å": {"Zr–Ru": 2.7, "Ru–Al": 2.78}, "neighbours": {"Zr1": "8 Ru (4 at 2.78 and 4 at 2.79 Å), 2 Al at 3.23 Å and 4 Zr at 3.24 Å", "Zr2": "8 Ru (2 at 2.70, 4 at 2.79 and 2 at 2.90 Å), 2 Al at 3.13 Å and 4 Zr (2 at 3.23 and 2 at 3.28 Å)", "Zr3": "8 Ru (2 at 2.77, 4 at 2.79 and 2 at 2.81 Å) and 6 Zr (2 at 3.23, 2 at 3.24 and 2 at 3.28 Å)", "Ru1": "6 Zr (2 at 2.70, 2 at 2.78 and 2 at 2.81 Å), 2 Al at 2.79 Å and 6 Ru (5 at 3.21 and 1 at 3.24 Å)", "Ru2": "7 Zr (1 at 2.77, 5 at 2.79 and 1 at 2.90 Å), 1 Al at 2.78 Å and 6 Ru (2 at 3.21, 1 at 3.22 and 3 at 3.23 Å)", "Al": "8 Ru (4 at 2.78 and 4 at 2.79 Å) and 6 Zr (4 at 3.13 and 2 at 3.23 Å)"}, "lowest_mixture_of_other_formulas": [{"formula": "Zr3Ru4Al", "space_group": "R-3m", "share_of_atoms": 0.667, "formation_energy_eV_per_atom": -0.751, "structure_is_by_analogy": true}, {"formula": "ZrRu", "space_group": "Pm-3m", "share_of_atoms": 0.333, "formation_energy_eV_per_atom": -0.72, "structure_is_from": "the Materials Project"}], "energy_above_that_mixture_meV_per_atom": -1}, "structure": {"cell": {"a": 4.546, "b": 6.453, "c": 13.657}, "sites": [["Zr", "2a", 0, 0, 0], ["Zr", "4i", 0, 0, 0.3421], ["Zr", "4j", 0.5, 0, 0.1689], ["Ru", "4h", 0, 0.2513, 0.5], ["Ru", "8l", 0, 0.2506, 0.166], ["Al", "2d", 0.5, 0, 0.5]], "relaxed_in": "r²SCAN", "before_relaxation": {"source": "a calculated one from the Alexandria database", "space_group": "Immm", "cell": {"a": 4.576, "b": 6.478, "c": 13.747}, "sites": [["Zr", "2a", 0, 0, 0], ["Zr", "4i", 0, 0, 0.3414], ["Zr", "4j", 0.5, 0, 0.1687], ["Ru", "4h", 0, 0.2505, 0.5], ["Ru", "8l", 0, 0.2509, 0.1658], ["Al", "2d", 0.5, 0, 0.5]]}}, "notes_on_the_results": {"notes": ["The relaxed crystal is itself among the listed phases, one from Alexandria.", "No lower state came from starting with parallel spins."]}, "run_times": {"relaxation_and_ground_state": ["The learned potential PET-MAD, first guess at the structure, which DFT may not use (12 atoms): 20 s on 4 vCPUs (AMD EPYC).", "r²SCAN single point, 4 runs (12 atoms): from 12 s (160 k-points, light settings) to 22 s (160 k-points, spin-polarised, light settings) on 4 vCPUs (AMD EPYC), summing to 68 s.", "r²SCAN single point (12 atoms, 480 k-points): 9 s on 16 vCPUs (AMD EPYC).", "r²SCAN relaxation (12 atoms, 192 k-points, 5 steps): 12 s on 16 vCPUs (AMD EPYC).", "r²SCAN single point with band energies (12 atoms, 240 k-points, bands at 193 k-points): 16 s on 16 vCPUs (AMD EPYC).", "Together these used 16 vCPU-minutes."]}}